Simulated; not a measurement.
{"formula": "La5Ge3", "space_group": "P6_3/mcm", "property": "relaxed structure and ground state", "method": {"name": "vdW-DF2", "program": "VASP 6.6.1", "in_general": "The crystal is relaxed with density functional theory in VASP, a plane-wave PAW code, using vdW-DF2, a nonlocal van der Waals functional, with spin. DFT starts from a learned potential's guess (PET-MAD or PET-OMat) where that lies near the starting structure, and from the starting structure too where the guess goes far. A few collinear magnetic orders are tried wherever a moment survives, and the relaxation keeps the starting symmetry unless such an order lowers it. All this is at 0 K, for perfectly ordered crystals, without zero-point energy, spin–orbit coupling or a Hubbard U. VASP gives the energies, forces and stresses, and our own optimiser moves the atoms and the cell, with the stress corrected for the finite cutoff."}, "values": {"volume_Å3_per_atom": 33.04, "density_g_per_cm3": 5.73, "formation_energy_eV_per_atom": -0.665, "band_gap_eV": 0.0, "magnetic_order": "none"}, "structure": {"cell": {"a": 9.219, "c": 7.183}, "sites": [["La", "4d", "1/3", "2/3", 0], ["La", "6g", 0.2432, 0, 0.25], ["Ge", "6g", 0.6074, 0, 0.25]], "relaxed_in": "vdW-DF2", "starting_structure": "a calculated one from the Materials Project", "before_relaxation": {"space_group": "P6_3/mcm", "cell": {"a": 9.016, "c": 6.963}, "sites": [["La", "4d", "1/3", "2/3", 0], ["La", "6g", 0.2494, 0, 0.25], ["Ge", "6g", 0.6082, 0, 0.25]]}}, "notes_on_the_results": {"notes": ["Relaxed La₅Ge₃: space group P6_3/mcm, 16 atoms in the primitive cell, 33.04 Å³ per atom, 5.73 g/cm³", "Neighbours: La1 has 6 Ge at 3.36 Å and 8 La (2 at 3.59 and 6 at 3.99 Å). La2 has 5 Ge (2 at 3.16, 1 at 3.36 and 2 at 3.85 Å) and 6 La (2 at 3.88 and 4 at 3.99 Å). Ge has 9 La (2 at 3.16, 5 at 3.36 and 2 at 3.85 Å).", "Formation energy: −0.665 eV per atom, from double hcp La (space group P6_3/mmc) and Ge (space group Fd-3m).", "Magnetism: no moments. No lower state came from starting with parallel or opposed spins.", "Band gap (vdW-DF2): none, so it is a metal. The density of states at the Fermi level, averaged over about 0.1 eV, is 1.10 per eV per atom."]}, "run_times": {"this_calculation": ["VASP, vdW-DF2 single point, 10 runs: from 3.2 min (16 atoms, 12 k-points, spin-polarised, light settings) to 24 min (32 atoms, 48 k-points, spin-polarised, light settings) on 32 vCPUs, summing to 75 min.", "The learned potential PET-OMat, finite-difference Hessian to precondition DFT's relaxation (16 atoms): 8 s on 4 vCPUs (AMD EPYC).", "VASP, vdW-DF2 relaxation (16 atoms, 80 k-points, 4 steps): 13 min on 32 vCPUs (AMD EPYC).", "VASP, vdW-DF2 single point with band energies (16 atoms, 150 k-points, bands at 35 k-points): 15 min on 32 vCPUs (AMD EPYC).", "Together these used 55 vCPU-hours."]}}